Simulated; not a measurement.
{"formula": "CaCuPu2O8", "space_group": "Cmmm", "property": "effective masses", "method": {"name": "r²SCAN without spin–orbit coupling or phonons, as the bare bands' conductivity masses, averaged over each edge's carriers at 300 K", "program": "Our DFT code and BoltzTraP2 26.3.1"}, "notes": ["A carrier's mass is the harmonic mean over directions.", "The distance to the next band is the least at one k-point, among the states within 0.1 eV of the edge.", "The masses are averaged over magnetic domains.", "A density-of-states mass is that of one band with both spins which would hold as many carriers.", "The moments are held in their order, which a real crystal may have lost at 300 K. Another order, even of nearly the same energy, can halve or double a heavy mass.", "In reality an actinide's 5f bands are much changed by spin–orbit coupling and by correlation, which are left out, so the figures for any edge that is made of them are only a rough guide.", "Coordinates of k are in the reciprocal axes of the conventional cell.", "These calculations were built for searches that have targets. A number that is said to meet or count for no target, or not to be judged, is one that we don't rely on.", "The remaining notes are on the crystal's structure and ground state.", "A partly filled 5f shell has several states in r²SCAN, and a calculation can end in one that is up to 0.1 eV per atom above the lowest, with another gap and another ranking of the magnetic orders.", "r²SCAN puts the filled 5f levels of plutonium too high and the empty ones too low, so the real gap may be much wider than r²SCAN's, as it was by 1.5 to 2 eV in our tests of three dioxides.", "r²SCAN can choose the wrong magnetic order, or give one to a crystal that really has none."], "caution": "Some of these results are doubtful; see the notes after them.", "values": {"electron_mass_mₑ": 2.0, "electron_masses_by_direction_mₑ": {"along a": 1.5, "along b": 2.2, "along c": 2.9}, "electron_density_of_states_mass_mₑ": 1.3, "effective_density_of_conduction_states_at_300_K_per_cm3": 3.6e+19, "conduction_bottom_at": "zone-boundary point k = (0, 1, 0)", "distance_to_the_next_conduction_band_of_its_spin_eV": 0.64, "distance_to_the_conduction_bottom_of_the_other_spin_eV": 1.27, "hole_mass_mₑ": 4.7, "hole_masses_by_direction_mₑ": {"along c": 2.2, "along b": 6.3, "along a": 47}, "hole_density_of_states_mass_mₑ": 4.0, "effective_density_of_valence_states_at_300_K_per_cm3": 2e+20, "valence_top_at": "zone-boundary point k = (0.5, 0.5, 0.5)", "distance_to_the_next_valence_band_of_its_spin_eV": 0.17, "distance_to_the_valence_top_of_the_other_spin_eV": 0.67}, "structure": {"cell": {"a": 6.653, "b": 6.797, "c": 6.966}, "sites": [["Ca", "2a", 0, 0, 0], ["Cu", "2d", 0, 0, 0.5], ["Pu", "4l", 0, 0.5, 0.2555], ["O", "4i", 0, 0.3208, 0], ["O", "4j", 0, 0.2941, 0.5], ["O", "8o", 0.2164, 0, 0.2646]], "relaxed_in": "r²SCAN", "starting_structure": "a calculated one from the Alexandria database"}, "ground_state": {"method": "r²SCAN", "program": "our DFT code", "energy_above_hull_meV_per_atom": 121, "magnetic_order": "ferrimagnetic", "kind_of_order_is_decided_in_this_method": false}, "repeats": [{"of": "a calculation of effective masses", "report": ["Carrier masses, on the structure that our DFT code relaxed, by BoltzTraP2 on VASP's bands in r²SCAN without spin–orbit coupling, whose gap is 0.09 eV. They are averaged over the carriers in all of a band edge's valleys at 300 K, with one relaxation time, and over magnetic domains. The figures below are only a guide.", "Electrons: 1.42 mₑ along a, 2.20 along b and 2.79 along c, with a harmonic mean of 1.98. Their density-of-states mass, that of one band with both spins which would hold as many carriers as all their valleys do, is 1.25 mₑ. At the edge's own wavevector, the next band of its spin lies 0.35 eV higher. Among the states within 0.1 eV of the edge, that vertical distance falls to about 0.16 eV. The other spin's edge lies about 1.36 eV higher.", "Holes: 2.16 mₑ along c, 7.01 along b and 45.2 along a, with a harmonic mean of 4.78. Their density-of-states mass, that of one band with both spins which would hold as many carriers as all their valleys do, is 4.10 mₑ. At the edge's own wavevector, the next band of its spin lies 0.14 eV lower. Among the states within 0.1 eV of the edge, that vertical distance falls to zero. The other spin's edge lies about 0.70 eV lower.", "The calculated cell is nearly 2 copies of a smaller one. That folds the bands, so the next band can be the same one, brought from another wavevector.", "With a gap under 0.1 eV the masses are unsure, since a slight error in the levels could close it, or change a light mass greatly.", "Each run chooses its own uniform k-mesh, which here has 180 points, so part of any difference from another run may be the mesh's.", "In reality an actinide's 5f bands are much changed by spin–orbit coupling and by correlation, which are left out, so the figures for any edge that is made of them are only a rough guide.", "VASP's mean masses are 1.98 mₑ for electrons and 4.78 for holes. VASP finds a gap of 0.086 eV, which is under our limit of 0.1, so it has no values that meet a target, just as a first run would have none."], "run_times": {"this_calculation": ["BoltzTraP2, band interpolation and Boltzmann transport (24 atoms, 6 bands, 433 irreducible k-points): 4 s on 4 vCPUs (AMD EPYC)."]}}], "notes_on_the_results": {"notes": ["HSE06 puts the conduction bottom at zone-boundary point k = (0, 1, 0.5), so the electrons' masses may differ from these.", "The gap of these bands, 0.11 eV, is well under HSE06's, 2.23, so their edges may be other states than the real ones, or have other shapes.", "The real crystal may be a metal, without these band edges.", "The remaining notes are on the crystal's structure and ground state.", "The ground state's moments on plutonium are the spins alone, without the orbital moments that spin–orbit coupling brings. The real moments on plutonium, and their order, may be quite different, or they may vanish.", "The magnetic order is undecided, since the lowest states are too close to rank with confidence.", "The gap depends on the order: in r²SCAN and on the same k-points, another state, with opposed spins and no net moment, has a gap that is 0.29 eV wider.", "A distortion to a lower symmetry strains the crystal by up to 0.8% and shifts atoms by up to 0.09 Å, which is averaged out in the structure that is given."], "on_the_method": {"known_error": "We have no test on magnets or on bands as narrow as its holes', whose masses depend strongly on the functional, and whose real carriers often hop as small polarons."}}, "run_times": {"this_property": ["Our DFT code, r²SCAN single point with band energies, 5 runs (12 atoms, 240 k-points, spin-polarised): from 92 s (bands at 108 k-points) to 3.2 min (bands at 320 k-points) on 16 vCPUs (Intel Xeon), summing to 10 min.", "BoltzTraP2, band interpolation and Boltzmann transport (12 atoms, 4 bands, 507 irreducible k-points): 8 s on 4 vCPUs (AMD EPYC).", "Together these used 2.8 vCPU-hours."]}}